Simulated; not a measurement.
{"formula": "Ni3(O2)4", "space_group": "R-3", "property": "magnetic ground state among collinear orders", "method": {"name": "r²SCAN+U (U = 2.4 eV on Ni)", "program": "dft", "known_error": "On oxides and halides with a U in our tests, it told rightly whether a magnet has a net moment or is an antiferromagnet in 158 of 184, missed measured ordered moments by 0.3 μB on average, and gave an order to 10 of 11 that really have none."}, "notes": ["The moments are spins alone, and a site's is that within a sphere whose radius is about 0.4 of its atom's shortest bond.", "A label such as O2 counts that element's sites, in the structure's order.", "The polarisation is averaged over about 0.1 eV.", "Moments that are too large can reverse the polarisation's sign, as they do in iron."], "caution": "Some of these results are doubtful; see the notes after them.", "values": {"magnetic_order": "ferrimagnetic", "kind_of_order_is_decided_in_this_method": true, "net_moment_μB_per_formula_unit": 1.08, "magnetisation_T": 0.12, "site_moments_μB": {"Ni": [1.49, -1.55], "O2": [-0.03, -0.1]}, "spin_polarisation_at_fermi_level_percent": 39, "list_of_orders": [{"order": "the ground state's order (spins opposed in 2/3 of the Ni–Ni pairs at 3.31 Å and none at 4.70 Å)", "energy_meV_per_magnetic_atom": -4.5}, {"order": "parallel spins", "energy_meV_per_magnetic_atom": 0}, {"order": "spins opposed in 1/3 of the Ni–Ni pairs at 3.31 Å and 1/3 at 4.70 Å", "energy_meV_per_magnetic_atom": 33}, {"order": "spins opposed in 2/3 of the Ni–Ni pairs at 3.31 Å and 1/3 at 4.70 Å", "energy_meV_per_magnetic_atom": 33}, {"order": "spins opposed in all of the Ni–Ni pairs at 3.31 Å and all at 4.70 Å", "energy_meV_per_magnetic_atom": 150}]}, "structure": {"cell": {"a": 6.67, "c": 8.052}, "sites": [["Ni", "9d", 0.5, 0, 0.5], ["O", "6c", 0, 0, 0.0902], ["O", "18f", 0.0491, 0.4352, 0.0258]], "relaxed_in": "r²SCAN+U (U = 2.4 eV on Ni)", "starting_structure": "a calculated one from the Open Quantum Materials Database"}, "ground_state": {"method": "r²SCAN+U", "program": "dft", "energy_above_hull_meV_per_atom": 92}, "notes_on_the_results": {"notes": ["By their coarse meshes of k-points, the list's energies can be several meV off.", "Spins are opposed in 2/3 of the Ni–Ni pairs at 3.30 Å and in 2/3 at 3.34 Å.", "This is the lowest state found from nine collinear starts. The list's distances and energies, per Ni, are from rougher runs with fewer k-points, on the structure relaxed from parallel spins. With the two compared states relaxed and with the full k-points, this state lies 4.1 meV per Ni below parallel spins. The list leaves out further states, from +64 up.", "In its magnetic order, a distortion strains the crystal by up to 0.2%, which is averaged out in the structure that is given.", "The electrons with a U may settle in several states, and this is the lowest that a search found in this cell. A run that starts from free atoms' orbitals, with high parallel spins, ends instead in another metallic state. Before DFT's relaxation, which may have begun from a structure that a learned potential had relaxed, that lies 25 meV per atom above the lowest state that a search of the orbitals finds.", "The crystal comes out as a metal with its U, which suits insulators: a U favours moments, and an order of charges or orbitals that would open a gap can be missed."]}}